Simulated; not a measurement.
{"formula": "CaLa3VO8", "space_group": "Cmcm", "property": "dielectric response", "method": {"name": "r²SCAN perturbation theory, at 0 K", "program": "dft"}, "notes": ["The indices and the reflectance, at normal incidence, hold well below the gap and above the vibrations, and the polarisability is by Clausius and Mossotti's relation. A single permittivity is a mean over directions, and the single index and the reflectance follow from the mean electronic permittivity. The principal indices are listed lowest first, and the birefringence is their spread.", "Tensors have x along a and y in the plane of a and b, and a Born tensor is that of the atom at its site's listed position, with a row for each direction of the field. An element's sites are numbered in the structure's order.", "The listed frequencies are harmonic, at Γ and transverse, with each degenerate set given once, and a negative one is imaginary. Stability away from Γ wasn't calculated.", "The remaining notes are on the crystal's structure and ground state.", "In our tests on thirteen oxides of pentavalent V, the gap in r²SCAN was from 13% narrower than the measured one to 30% wider, and more often wider."], "values": {"static_permittivity": null, "electronic_permittivity": 3.95, "ionic_permittivity": null, "refractive_index": 1.99, "principal_refractive_indices": [1.962, 1.969, 2.031], "birefringence": 0.069, "reflectance_below_the_gap": 0.109, "electronic_polarisability_Å3_per_formula_unit": 24.2, "static_permittivity_tensor": null, "electronic_permittivity_tensor": [[4.13, 0, 0], [0, 3.85, 0], [0, 0, 3.88]], "born_charges_e": [{"site": "Ca", "mean": 2.56, "tensor": [[2.71, 0, 0], [0, 2.48, 0], [0, 0, 2.47]]}, {"site": "La1", "mean": 3.93, "tensor": [[4.36, 0, 0], [0, 3.18, 0], [0, 0, 4.25]]}, {"site": "La2", "mean": 4.08, "tensor": [[4.32, 0, 0], [0, 4.09, 0.29], [0, -0.58, 3.84]]}, {"site": "V", "mean": 3.6, "tensor": [[3.8, 0, 0], [0, 3.49, 0], [0, 0, 3.5]]}, {"site": "O1", "mean": -2.62, "tensor": [[-2.88, 0, 0], [0, -2.55, -0.26], [0, -0.58, -2.41]]}, {"site": "O2", "mean": -1.89, "tensor": [[-0.87, 0, 0], [0, -2.06, 0.98], [0, 0.97, -2.75]]}, {"site": "O3", "mean": -2.15, "tensor": [[-3.08, -1.17, 0], [-1.19, -1.92, 0], [0, 0, -1.46]]}, {"site": "O4", "mean": -2.46, "tensor": [[-2.92, -0.05, 0], [-0.08, -2.13, 0], [0, 0, -2.33]]}], "infrared_active_frequencies_cm-1": [-64, 90, 91, 97, 110, 142, 146, 149, 180, 182, 218, 220, 237, 265, 278, 295, 303, 316, 328, 359, 367, 383, 385, 437, 499, 515, 529, 752, 795, 815, 856], "permittivity_that_each_adds": null, "other_optical_frequencies_cm-1": [-84, 86, 88, 91, 113, 116, 119, 129, 132, 136, 152, 160, 165, 184, 187, 188, 200, 216, 230, 256, 258, 259, 277, 284, 291, 317, 330, 333, 353, 355, 373, 374, 390, 392, 400, 408, 414, 474, 493, 539, 751, 808, 844, 845], "highest_polar_longitudinal_frequency_cm-1": 883}, "structure": {"cell": {"a": 5.937, "b": 18.088, "c": 7.614}, "sites": [["Ca", "4c", 0, 0.2139, 0.25], ["La", "4c", 0, 0.0158, 0.25], ["La", "8f", 0, 0.3954, 0.5136], ["V", "4c", 0, 0.8028, 0.25], ["O", "8e", 0.2573, 0, 0], ["O", "8f", 0, 0.2485, 0.5626], ["O", "8g", 0.2439, 0.8554, 0.25], ["O", "8g", 0.2453, 0.1221, 0.25]], "relaxed_in": "r²SCAN", "starting_structure": "a guess, made by putting other elements into another crystal's structure, and relaxing or resizing it with learned potentials"}, "ground_state": {"method": "r²SCAN", "program": "dft", "energy_above_hull_meV_per_atom": 0, "magnetic_order": "none"}, "notes_on_the_results": {"notes": ["The static permittivity is too unsure to count as a result. A vibration at Γ is imaginary, at 84i cm⁻¹, so in r²SCAN the crystal would distort, unless zero-point motion or heat holds it. The ions' response holds only at a minimum. Moving the atoms along the vibration at 84i cm⁻¹ would lower the space group to P2_1/m. From the electrons and the real vibrations alone, the static permittivity would be 19.5 along a, 14.6 along b and 13.1 along c, with a mean of 15.7. That leaves out a polar vibration that came out imaginary or at zero, so a real crystal's value may be far higher for a field along that vibration's dipole.", "The lowest optical vibration's kinetic energy is 85% O and 11% La, and the highest one's 90% O and 10% V.", "By site, the lowest vibration's kinetic energy is 76% O3.", "The structure's symmetry forbids piezoelectricity."], "on_the_method": {"known_error": "In our tests against measurements, in r²SCAN, electronic permittivities under 5, in transition metals' compounds, were typically 10% off (4 crystals)."}}, "run_times": {"this_property": ["r²SCAN DFPT Γ-point phonons, permittivity and Born charges with their ground state (26 atoms, 48 k-points, further k-points of its own for the field's response): 49 s on 16 vCPUs (AMD EPYC)."]}}